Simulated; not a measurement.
{"formula": "Ca2(Se2O5)(SeO3)", "space_group": "P-1", "property": "point defect", "of": {"defect": "interstitial Li"}, "method": {"name": "HSE06 supercell at one k-point, with the atoms held where r²SCAN left them after a search in PBEsol, and corrected for its size", "program": "VASP 6.6.1, with our DFT code for the band gap and the permittivities, and pydefect 0.10.1 for the correction"}, "notes": ["Charges from +1 to −3 were calculated, in a supercell of 78 atoms whose images lie 10.5 Å apart. There, at one mean-value k-point, away from Γ, VASP relaxed eleven defect structures with PBEsol, and then, with r²SCAN, the best at each charge that the defect held. A relaxation stops, often at its first step in the second functional, once it is predicted to gain under 4 meV more in the first or 8 meV in the second, and that gain is counted. One that runs out of steps may have up to 50 meV left. The size correction (after Kumagai and Oba) uses a static permittivity of 6.0 to 11.7 by axis.", "Only its likeliest places were calculated, so a lower one may have been missed. Only the nearest neighbours are listed, so longer bonds may be left out.", "The remaining notes are on the crystal's structure and ground state.", "The gap in r²SCAN is typically 20 to 30% too narrow, by our tests."], "caution": "Some of these results are doubtful; see the notes after them.", "structure": {"cell": {"a": 5.521, "b": 8.255, "c": 8.725, "alpha": 92.8, "beta": 95.91, "gamma": 97.33}, "sites": [["Ca", "2i", 0.2079, 0.3392, 0.0381], ["Ca", "2i", 0.258, 0.5442, 0.6525], ["Se", "2i", 0.225, 0.1774, 0.4207], ["Se", "2i", 0.2734, 0.9435, 0.8177], ["Se", "2i", 0.3242, 0.6899, 0.2396], ["O", "2i", 0.0054, 0.0222, 0.3112], ["O", "2i", 0.0484, 0.3147, 0.4782], ["O", "2i", 0.0484, 0.5733, 0.1788], ["O", "2i", 0.1819, 0.7547, 0.8702], ["O", "2i", 0.2486, 0.0731, 0.9628], ["O", "2i", 0.3674, 0.2668, 0.2798], ["O", "2i", 0.4114, 0.6267, 0.4159], ["O", "2i", 0.4903, 0.4178, 0.86]], "relaxed_in": "r²SCAN", "starting_structure": "a calculated one from the Materials Project"}, "values": {"host_band_gap_eV": 4.92, "stable_charges": [1, 0], "further_charges_may_be_stable": true, "transition_levels": [{"charges": "+1/0", "above_valence_band_eV": 2.89, "below_conduction_band_eV": 2.04}]}, "ground_state": {"method": "r²SCAN", "program": "our DFT code", "energy_above_hull_meV_per_atom": 0, "magnetic_order": "none"}, "notes_on_the_results": {"notes": ["VASP then ran HSE06 on five of the defect's structures and on the perfect cell, with the atoms held. Those are the states that were stable in r²SCAN or might become so, and the hybrid hasn't tested any other charge. The valence-band top is the perfect cell's highest level, moved by r²SCAN's step from its k-point to the true top, and the gap of 4.9 eV is HSE06's by our DFT code.", "The study in r²SCAN has these doubts. A charge more negative than 0 would be unusual for this defect, and isn't counted. Whether a charge more negative than 0 is stable isn't known, since that turns on an energy that this method can't give. The hybrid ran only on its structures, so a level beside a charge of −3 isn't settled here either.", "As the Fermi level rises through the gap, the defect's charge seems to go from +1 to 0, then −3. (+1/0) lies 2.89 eV above the valence-band top and 2.04 eV below the conduction-band bottom. (0/−3) isn't settled, and came out 3.90 eV above the valence-band top and 1.02 eV below the conduction-band bottom. It takes more than one electron at once (negative U), and there the charge −1 lies 0.08 eV higher and −2 lies 0.28 eV higher.", "Counting from the valence-band top, the study from r²SCAN's energies, in the same gap, has (+1/0) at 2.80 eV; (0/−3) at 3.83 eV. Not all of that study's levels are settled.", "At a charge of +1, it has 3 O at 1.88 to 1.98 Å. At a charge of 0, with one unpaired electron and 57% of the atoms' spin on one Se, it has 3 O at 1.83 to 1.90 Å. At a charge of −3, it has 3 O at 1.85 to 1.89 Å, and 3 O atoms have moved 0.8 to 0.9 Å off their sites.", "At a charge of −3 the defect has more electrons than its kind usually holds. The extra electrons may be trapped on the host's atoms beside it, and no run shows whether they would be lower if trapped far away.", "HSE06 often makes so wide a gap too narrow, by a few tenths of an eV or, in the widest, by over 2 eV, so levels may lie further from one edge or both than is given, and one just inside the true gap may be missed."], "on_the_method": {"known_error": "This sort of defect wasn't checked systematically, but donors' levels deeper than 0.1 eV were 0.3 eV from measured ones on average, and anion vacancies' 0.5 eV."}}, "run_times": {"this_property": ["Our DFT code, r²SCAN single point (26 atoms, 24 k-points): 18 s on 4 vCPUs (AMD EPYC).", "Our DFT code, HSE06 single point with band energies (26 atoms, 18 k-points, bands at 2 k-points): 3.3 min on 16 vCPUs (AMD EPYC).", "Our DFT code, r²SCAN single point with band energies (26 atoms, 64 k-points, bands at 4 k-points): 13 s on 16 vCPUs (AMD EPYC).", "Our DFT code, r²SCAN DFPT Γ-point phonons, permittivity and Born charges with their ground state (26 atoms, 24 k-points, further k-points of its own for the field's response): 90 s on 16 vCPUs (AMD EPYC).", "pydefect, finite-size charge corrections, 17 runs: 2 to 3 s each on 4 vCPUs (AMD EPYC), summing to 40 s.", "Its runs, timed or not, include those on the perfect crystal, and the semilocal search for the defect's structures."]}}